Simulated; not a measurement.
{"formula": "K3Mn2SnCl9", "space_group": "P-3m1", "property": "band gap", "method": {"name": "HSE06, without phonons or spin–orbit coupling, but for the values that name the coupling", "program": "dft", "known_error": "We have no test on such magnets, and in our tests on 44 magnetic insulators of 3d metals HSE06 missed the measured gap by 0.7 eV on average."}, "notes": ["Excitations within a partly filled d shell can absorb light far below this gap.", "That is with the moments along c, and is only an estimate, since a magnet's band edges may be other states in the two methods.", "The remaining notes are on the crystal's structure and ground state.", "r²SCAN+U+rVV10 can choose the wrong magnetic order, or give one to a crystal that really has none."], "caution": "The crystal's structure or ground state is in some doubt; see the notes after the results.", "values": {"band_gap_eV": 3.88, "gap_type": "indirect", "valence_top_at": "K", "conduction_bottom_at": "A", "least_direct_gap_eV": 4.0, "least_direct_gap_at": "H", "band_gap_with_spin_orbit_eV": 3.76, "sizes_of_the_largest_moments_within_atomic_spheres_μB": {"Mn": 4.43}}, "structure": {"cell": {"a": 7.202, "c": 9.226}, "sites": [["K", "1a", 0, 0, 0], ["K", "2d", "1/3", "2/3", 0.2884], ["Mn", "2d", "1/3", "2/3", 0.8428], ["Sn", "1b", 0, 0, 0.5], ["Cl", "3e", 0.5, 0, 0], ["Cl", "6i", 0.1704, 0.8296, 0.6895]], "relaxed_in": "r²SCAN+U+rVV10 (U = 1.7 eV on Mn)", "starting_structure": "a calculated one from the Alexandria database"}, "ground_state": {"method": "r²SCAN+U+rVV10", "program": "dft", "energy_above_hull_meV_per_atom": 63, "band_gap_eV": 3.28, "band_gap_with_spin_orbit_eV": 3.16, "magnetic_order": "antiferromagnetic"}, "notes_on_the_results": {"notes": ["The gap with spin–orbit coupling is HSE06's, less the 0.12 eV that the coupling takes from the gap in r²SCAN+U+rVV10 on this structure.", "The remaining notes are on the crystal's structure and ground state.", "In rougher runs, whose k-points may differ, another magnetic order lies only 2.8 meV per Mn above the one that is given, and has a gap in r²SCAN+U+rVV10 that is about 0.3 eV narrower."]}, "run_times": {"this_property": ["HSE06 single point with band energies (15 atoms, 18 k-points, bands at 3 k-points, spin-polarised): 56 s on 16 vCPUs (Intel Xeon)."]}}